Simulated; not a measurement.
{"property": "capture of carriers at a defect's level", "host": "diamond", "formula": "C", "space_group": "Fd-3m", "defect": "O on a site of C", "symbol": "O_C", "level": "(-1/-2)", "series": ["Capture at the levels of O_C in diamond", "Capture at the (-1/-2) level of O_C in diamond, alone and with a neighbouring defect", "Capture at the (-1/-2) level of defects on a site of C in diamond", "Capture at the (-1/-2) level of O on a group-IV site, in several hosts"], "method": "Every value is calculated by DFT, and not measured, in our plane-wave PAW DFT code. Each is under its method's name: the screened hybrid HSE06; DD-r²SCAN, which is r²SCAN with a share of 1/ε∞ = 0.173 of unscreened exact exchange; the middle-range hybrid HISS; or plain r²SCAN, whose gap is too narrow. The cell has 216 sites, on r²SCAN's lattice, with a shifted 2×2×2 k-mesh and smooth cutoffs centred on 510 eV (HSE06 and HISS) and 540 eV (DD-r²SCAN and r²SCAN). Each charge's start came from a search of many sites, shapes and spins in r²SCAN and HSE06, on an earlier build. HSE06 relaxed those starts. To find two states that a downhill path joins, one charge's structure is then given the other charge and relaxed. Each method relaxed both states at those spins, and followed each along the line through the minima, with closed shells kept unpolarised. Lower electronic states were searched for at both minima's structures, and not at the other points. The points take a looser SCF tolerance than the default, which moved a test's energy by under 0.2 meV. Where the carrier leaves its orbital on the defect, the difference of the two curves is extended as a straight line. Levels have Kumagai and Oba's correction (Phys. Rev. B 89, 195205), and count from that method's own band edges. Cross-sections follow Alkauskas, Yan and Van de Walle (Phys. Rev. B 90, 075202), on each method's anharmonic curves. All take HSE06's electron–phonon coupling with the bands within 26 meV of the edge, uncorrected for the cell's charge, and a point charge's Sommerfeld factor at HSE06's harmonic mean mass. That analysis is by our own code. There is no spin–orbit coupling, dispersion term, vibrational entropy or narrowing of the gap by vibrations.", "lab_check": {"result": "This kind missed most of the marks that were set before it was compared with measurements. Only its levels passed. The figures are HSE06's, mostly for Si, Ge and GaN, and no gate oxide or silicon nitride was checked.", "levels": "Passed in HSE06 and DD-r²SCAN, and missed in the other two. 55 of 57 were found, and missed by 0.13 eV on average (10% of the gap), and by up to 0.67. DD-r²SCAN's missed by 0.13, HISS's by 0.18 and r²SCAN's by 0.28. Differences within a host missed by 0.14 eV, which is 90% of their mean size, though those over 0.2 eV had the right sign in 93% of pairs. The only three in oxides (Ga₂O₃ and ZnO) were all about 0.4 eV too shallow (34 to 71% of their depth). HSE06's gaps of GaN and AlN are 8% too narrow, and the other hybrids' 5 to 16% too wide. Oxides' gaps may be further off.", "relaxation_energies": "Missed. 20 were too large by 0.17 eV on average (53% of the measured mean), as an offset and not a factor, and the other hybrids' were larger still. In GaN about 0.07 eV of that comes from how the measured ones are defined. Changes within a host were good to 28%, and those over 0.1 eV had the right sign in 96% of pairs. Ten phonon energies were 37% too low, largely as they leave out the ions beyond the cell.", "light": "Missed. All 16 energies were too low, by 0.45 eV on average (17%; DD-r²SCAN's missed by 12% and HISS's by 11%) and by up to 1.3 in ZnO, though changes over 0.2 eV within a host all had the right sign. Ten widths in GaN were within 11% on average, but their order was unreliable.", "cross_sections": "Missed badly. 30 of 44 got a value. The 16 that release under three times their relaxation energy were off by a median factor of 10, and by up to 10⁵. The other 14 were off by a median factor of about 6,000, and by up to 10¹⁰ or more, nearly all too low, as were all 7 at attractive centres.", "barriers": "Missed. The cross-sections' own had a value for only 11, which missed by 0.02 eV on average, or as much as their size. Of the 16 classical barriers on the curves, 8 were under 0.1 eV, and the rest were 0.12 to 2.3 eV. So a high barrier or a small cross-section here doesn't show that the real capture is slow."}, "known_error": "A random sample, of 69 levels of 25 defects, was repeated in HSE06 in a cell about twice as large, at one k-point. In gaps over 2 eV the levels moved by 0.3% of the gap on average, the relaxation energies by 1.5% of their mean and the barriers by 5% of theirs. In narrower gaps those were 1.3%, 7% and 27%, the last mostly in a few cases. Cross-sections typically moved under twofold, but at worst by over 10⁵ (in Ge). By the later, fuller set of those repeats, about one in nine distances between the minima, and one in seven Huang–Rhys factors, moved by 10% or more. Searching 26 crossings in all coordinates changed their barriers by about 20% of their mean, and lowered 5 by over 0.1 eV. In a small cell, VASP's HSE06 repeated 172 sums of the two relaxation energies to 0.3% of their mean in the wider gaps, and to 0.5% in the narrower. In one more it ended in another electronic state, and was 55% higher. A barrier that rests on an extended curve is rough. Searching 61 defects again, with three times the random moves, found a lower state at 7 of their 183 stable charges (4%).", "definitions": "Q is the mass-weighted distance along the straight line from the higher charge's minimum (x = 0) to the lower's (x = 1). A charge's relaxation energy is its energy at the other's structure above its own minimum. Its phonon energy is from the cell's curvature along Q about that minimum, and its Huang–Rhys factor counts the phonons in its relaxation. A barrier on the curves is the least classical energy at which the two states meet, with the carrier at its band's edge. Tunnelling or a crossing off the line can make a real activation energy far lower, and a repulsive centre's field adds to it. Marcus's is (released − λ)²/4λ, for the mean relaxation energy λ, where the two are within twofold. A capture is inverted if it releases more than the final charge's relaxation energy. Light's energies are vertical ones, between the level and that band's edge. They're given where they lie in the gap and both charges keep the carrier on the defect, and don't show that it glows. A width is at half height, for a Gaussian. It takes one vibration along the line for all those in the cell, and so is narrower than they would give wherever soft and stiff ones both take part. A cross-section is for direct capture by many phonons alone, into one final structure, and is the coefficient over √(3kT/m), with the density-of-states mass. It leaves out capture through excited or hydrogen-like states, other vibrations, Auger capture and light, so a real one can be far larger. The carrier is taken to be in its band, though many oxides trap holes by themselves. A host's atom between the sites, with an empty site beside it, has sometimes just swung aside by about 1 Å, with its bonds whole. A small v is a vacancy.", "notes_with_values_in_HSE06_unless_they_name_another_method": ["Some of these results are doubtful; see the notes after them."], "band_gap_eV": {"HSE06": 5.3, "DD-r²SCAN": 5.59, "HISS": 6.02, "r²SCAN": 4.36}, "level_above_valence_band_eV": {"HSE06": 5.18, "DD-r²SCAN": 5.37, "HISS": 5.71, "r²SCAN": 4.62}, "distance_between_the_minima_u½Å": {"HSE06": 0.47, "DD-r²SCAN": 0.58, "HISS": 0.67, "r²SCAN": 0.32}, "longest_move_of_an_atom_Å": {"HSE06": 0.1, "DD-r²SCAN": 0.13, "HISS": 0.15, "r²SCAN": 0.06}, "states": [{"charge": -1, "net_spin_μB": 1, "structure_in_HSE06": "One O lies 0.43 Å from a 4-fold site of C, with 2 C at 1.38 Å.", "relaxation_energy_eV": {"HSE06": 0.1, "DD-r²SCAN": 0.15, "HISS": 0.22, "r²SCAN": 0.08}, "phonon_energy_meV": {"HSE06": 66, "DD-r²SCAN": 67, "HISS": 67, "r²SCAN": 80}, "Huang_Rhys_factor": {"HSE06": 1.5, "DD-r²SCAN": 2.2, "HISS": 3.2, "r²SCAN": 0.99}}, {"charge": -2, "net_spin_μB": 0, "structure_in_HSE06": "One O lies 0.47 Å from a 4-fold site of C, with 2 C at 1.36 Å.", "relaxation_energy_eV": {"HSE06": 0.14, "DD-r²SCAN": 0.18, "HISS": 0.23, "r²SCAN": 0.09}, "phonon_energy_meV": {"HSE06": 74, "DD-r²SCAN": 68, "HISS": 65, "r²SCAN": 88}, "Huang_Rhys_factor": {"HSE06": 1.9, "DD-r²SCAN": 2.7, "HISS": 3.6, "r²SCAN": 1.1}}], "electron_capture": {"reaction": "O_C(-1) + e⁻ → O_C(-2)", "centre": "repulsive", "energy_released_eV": {"HSE06": 0.12, "DD-r²SCAN": 0.22, "HISS": 0.31, "r²SCAN": -0.26}, "barrier_on_the_curves_eV": {"HSE06": 0.0, "DD-r²SCAN": 0.0, "HISS": 0.01}, "Marcus's_barrier_eV": {"HSE06": 0.0, "DD-r²SCAN": 0.0, "HISS": 0.01, "r²SCAN": 0.35}, "emitted_light_eV": {"HISS": 0.08}, "absorbed_light_that_frees_the_carrier_eV": {"HSE06": 0.22, "DD-r²SCAN": 0.37, "HISS": 0.53}, "direct_multiphonon_cross_section_at_300_K_cm²": {"HSE06": 3.1e-19, "DD-r²SCAN": 5.5e-19, "HISS": 6.4e-19, "r²SCAN": 5e-24}, "its_range_among_the_hybrids_in_decades": 0.3, "in_HSE06": {"coupling_eV_per_u½Å": 0.033, "coupling_taken_at": "O_C(-2)", "Sommerfeld_factor_at_300_K": 0.00065, "coefficient_at_300_K_cm³_per_s": 5.1e-12, "cross_section_cm²": {"150 K": 3.5e-20, "450 K": 7.6e-19}, "its_activation_energy_near_300_K_eV": 0.07}}, "hole_capture": {"reaction": "O_C(-2) + h⁺ → O_C(-1)", "centre": "attractive", "energy_released_eV": {"HSE06": 5.18, "DD-r²SCAN": 5.37, "HISS": 5.71, "r²SCAN": 4.62}, "barrier_rests_on_an_extended_curve_in": "HISS", "barrier_on_the_curves_eV": {"HSE06": "not found, as the level stops moving", "DD-r²SCAN": "not found, as the level stops moving", "HISS": "over 2.5", "r²SCAN": "over 2.5"}, "Marcus's_barrier_eV": {"HSE06": "over 2.5", "DD-r²SCAN": "over 2.5", "HISS": "over 2.5", "r²SCAN": "over 2.5"}, "emitted_light_eV": {"HSE06": 5.08, "DD-r²SCAN": 5.22, "HISS": 5.49}, "its_width_at_0_K_eV": {"HSE06": 0.15, "DD-r²SCAN": 0.13, "HISS": 0.24}, "absorbed_light_that_frees_the_carrier_eV": {"DD-r²SCAN": 5.55, "HISS": 5.94}, "doubts_on_the_cross_section": "An attractive centre often captures much faster through its hydrogen-like states.", "direct_multiphonon_cross_section_at_300_K_cm²": {"HISS": "under 1e-24", "r²SCAN": "under 1e-24"}, "in_HSE06": {"coupling_eV_per_u½Å": 0.085, "coupling_taken_at": "O_C(-1)", "Sommerfeld_factor_at_300_K": 32.0}}, "agreement_between_methods": {"the_level_lies": {"in the gap's upper half": "HSE06, DD-r²SCAN and HISS", "outside the gap": "r²SCAN"}, "the_lower_barrier_on_the_curves_is": {"the electron's": "HISS and r²SCAN"}, "the_electron's_capture_is": {"not inverted": "HSE06 and r²SCAN", "inverted": "DD-r²SCAN and HISS"}, "the_hole's_capture_is": {"inverted": "HSE06, DD-r²SCAN, HISS and r²SCAN"}, "range_of_λ_among_the_hybrids_as_percent_of_its_mean": 61}, "atoms_in_HSE06": {"orbital_that_takes_the_carrier": "By Löwdin's projections at x = 0.5 and one k-point, which can make like atoms differ, it has 43% on C3 (mostly p), 21% on C4 (mostly p) and 5% on O1 (mostly p), and 6% on the half of the atoms that is furthest from the defect.", "bonds_and_near_distances_that_change_most_Å_from_-1_to_-2": ["C1–O1 1.382 → 1.355", "C2–O1 1.382 → 1.355", "C5–C3 1.489 → 1.465", "C8–C3 1.467 → 1.448", "C7–C3 1.467 → 1.448", "C6–C4 1.476 → 1.465"], "columns": "atom | place at x = 0, in Å from the defect's middle | move to x = 1, in Å | moments at x = 0 and 1, in μB", "nearest_atoms": ["O1 | 0.00 0.00 0.00 | -0.05 0.06 0.06 | 0.10 0.00", "C1 | -0.60 -0.82 0.93 | -0.01 0.01 0.00 | 0.00 0.00", "C2 | -0.60 0.93 -0.82 | -0.01 0.00 0.01 | 0.00 0.00", "C3 | 1.48 -0.98 -0.98 | 0.01 -0.01 -0.01 | 0.44 0.00", "C4 | 1.48 1.09 1.09 | 0.01 0.02 0.02 | 0.12 0.00", "C5 | 0.44 -1.73 -1.73 | 0.02 0.01 0.01 | 0.02 0.00", "C6 | 0.46 1.85 1.85 | 0.00 0.00 0.00 | 0.01 0.00", "C7 | 2.23 -1.73 0.04 | 0.00 0.00 -0.02 | 0.03 0.00", "C8 | 2.23 0.04 -1.73 | 0.00 -0.02 0.00 | 0.03 0.00"]}, "curves_in_HSE06": {"columns": "x | Q in u½Å | the cell's energy in eV above its own minimum, of O_C(-1) | of O_C(-2). Brackets mark a point that the curve leaves out, as one charge's electrons are changing their state there or before it, and a dash one that wasn't obtained.", "points": ["-4.64 | -2.18 | 2.389 | (3.019)", "-3.20 | -1.51 | 1.351 | (2.034)", "-2.12 | -1.00 | 0.607 | (1.261)", "-1.12 | -0.53 | 0.164 | 0.625", "0.00 | 0.00 | 0.000 | 0.143", "0.25 | 0.12 | 0.007 | 0.081", "0.50 | 0.24 | 0.027 | 0.036", "0.75 | 0.35 | 0.058 | 0.009", "1.00 | 0.47 | 0.099 | 0.000", "1.98 | 0.93 | 0.362 | 0.139", "3.04 | 1.43 | 0.904 | 0.595", "4.15 | 1.95 | 1.784 | 1.397", "5.31 | 2.50 | (3.070) | 2.605"]}, "host_crystal": {"primitive_cell_Å": ["0.0000 1.7799 -1.7799", "-1.7799 -1.7799 0.0000", "0.0000 1.7799 1.7799"], "supercell_matrix": [[-3, 0, 3], [-3, 0, -3], [-3, -6, -3]], "nearest_image_Å": 10.7, "means_over_directions_in_r²SCAN": {"optical_permittivity": 5.78, "static_permittivity": 5.78}, "masses_of_one_band_and_valley_in_HSE06": {"electron": {"density_of_states": 0.48, "harmonic_mean": 0.37}, "hole": {"density_of_states": 0.61, "harmonic_mean": 0.33}}}, "notes_on_the_results": {"notes_with_values_in_HSE06_unless_they_name_another_method": ["In HSE06 and DD-r²SCAN the level stops moving along the line before it reaches the valence band. An excited state, which an extended curve may follow, or other motions could still take it there, so this doesn't show that holes are captured slowly.", "In DD-r²SCAN the carrier moves to other atoms on the way to the valence band, and the curves follow it. Its first orbital might still reach the band.", "In r²SCAN the level lies outside the gap, so one of the two charges would give up its carrier to a band."]}, "run_times": ["HSE06 relaxation and search for lower electronic states in our DFT code, 3 runs (216 atoms): 29 to 38 s each on one H100.", "HSE06 in our DFT code: both charges' relaxations, the points of both curves, and the searches for lower electronic states (216 atoms): 259 s on one H100.", "HSE06 relaxation of the perfect supercell, and band edges in the primitive cell, in our DFT code (216 atoms): 13 s on one H100.", "HSE06 electron–phonon couplings with the band edges in our DFT code (216 atoms): 184 s on one H100.", "DD-r²SCAN in our DFT code: both charges' relaxations, the points of both curves, and the searches for lower electronic states (216 atoms): 315 s on one H100.", "DD-r²SCAN relaxation of the perfect supercell, and band edges in the primitive cell, in our DFT code (216 atoms): 15 s on one H100.", "HISS in our DFT code: both charges' relaxations, the points of both curves, and the searches for lower electronic states (216 atoms): 288 s on one H100.", "HISS relaxation of the perfect supercell, and band edges in the primitive cell, in our DFT code (216 atoms): 24 s on one H100.", "r²SCAN in our DFT code: both charges' relaxations, the points of both curves, and the searches for lower electronic states (216 atoms): 1,379 s on 32 vCPUs (AMD EPYC 9755).", "r²SCAN relaxation of the perfect supercell, and band edges in the primitive cell, in our DFT code (216 atoms): 38 s on 32 vCPUs (Intel Xeon)."]}